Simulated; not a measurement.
{"material": "amorphous SiO₂/largely crystalline HfO₂ with an oxide layer of 75% Sc and 25% Ba", "family": "dipole layers between amorphous silica and largely crystalline hafnia", "design": {"dopant": "Ba", "codopant": "Sc", "share": 75}, "added_cations_1e14_per_cm2": {"Ba": 1.81, "Sc": 5.44}, "method": "Learned potentials made this structure. NEP89 quenched the two films, and PET-MAD relaxed them, and then, with every mass set to 25 u, melted the middle of the stack at 5000 K, held it at 3200 K for 4.5 ps, cooled it to 1400 K in 9 ps and then to 100 K, and relaxed it. r²SCAN at 500 eV (PAW, Γ point, dipole correction) then relaxed it for up to 12 steps, towards 0.12 eV/Å. Atoms tagged 0 stayed where the potentials put them, and those tagged 2 moved as one body. The undoped stacks' and crystalline oxides' values were calculated beforehand in the DFT code, with the same PAW files. A threshold shift is the vacuum step of a blank, which is the same stack with a layer of HfO₂, less this stack's.", "check_against_measurements": "This method missed its check: for six elements, differences between mean shifts were 0.32 V off, where 0.25 was allowed and predicting no change gives 0.44. That supports a large change's direction, and not its size. The other quantities are unchecked. No measured shift was compared for Ba. Measured with Sc alone, in other stacks: −0.05 V for a whole film of its oxide, with fixed charge taken out (Adachi et al., ECS Transactions 11(4), 157, 2007).", "limits": "There is no silicon channel, gate metal or fixed charge, and the layer was put at the interface by hand. The potentials have no explicit long-range electrostatics. PET-MAD's energies favour large dipoles more than r²SCAN's do, so it probably exaggerates differences between layers. The slab's free faces can set its gap. The melt's height is fixed by an assumed volume for each oxide, which the added thickness mostly repeats.", "note": "This is one small glass. Its step scatters from glass to glass by 0.6 to 1.2 V, depending on the layer, so only the mean of many is a prediction. A state's shares are as the DFT code divides it among the atoms, and another division would give other shares.", "zero_of_the_shifts": "The blank only adds HfO₂ to HfO₂, which should shift nothing, yet its vacuum step lies 0.26 ± 0.05 V from that of the stack with no layer, for an unknown cause. So the zero of these shifts is unsure by about that much, and those from the blank were mostly more negative than the measured ones.", "threshold_shift_of_all_cells_V": {"mean": -0.555, "standard_error": 0.081, "cells": 128, "mean_from_the_stack_with_no_layer": -0.291}, "r2SCAN": {"vacuum_step_hafnia_less_silica_eV": -0.651, "slab_gap_eV": 3.997, "highest_filled_state_shares": {"O": 0.95, "Si": 0.0, "Hf": 0.05, "Ba": 0.0, "Sc": 0.0}, "lowest_empty_state_shares": {"O": 0.32, "Si": 0.04, "Hf": 0.06, "Ba": 0.01, "Sc": 0.58}, "threshold_shift_V": -0.097, "largest_force_left_eV_per_angstrom": 0.07, "dopants": {"Ba": {"effective_coordination_number": 5.28, "oxygen_bond_angstrom": 2.763, "share_of_its_oxygens_on_Si": 0.56, "share_of_its_oxygens_on_Hf": 0.44}, "Sc": {"effective_coordination_number": 4.85, "oxygen_bond_angstrom": 2.096, "share_of_its_oxygens_on_Si": 0.38, "share_of_its_oxygens_on_Hf": 0.58}}, "Si_O_Si_bridges": 43, "oxygens_on_one_Si": 10, "O_O_bonds": 0}, "structure_from_the_learned_potentials": {"cell_angstrom": [10.5, 10.5, 29.0], "elements": "O Si Si O Si Si O O O O O O O O Si Si O Si O O Si O Si O O O O O O O O O Si Si Si Si O Si O O O O O O O O O Si Si Si O O Si O Si Si Si O O Si O Si O O O O O O O O Si O O O O Hf O Hf Hf O O Hf O O Hf O O O O O O O O O Hf O O O O Hf Hf O Hf Hf Hf O O Hf O Hf O O Hf Hf Hf O Hf O Hf Hf O Hf O O O O O O O O O O O O Hf O O Hf O O Hf Hf O O O Ba Sc O O O Sc O Sc O O Sc O O Sc O O Sc Ba", "tags": "0011110101001001111010101000011110000011100111111000010001011110000010012121122121112112222211121212122112222122222112121111111221211112222112121111111111111111111", "positions_angstrom": [[3.792, 8.636, 7.733], [7.759, 6.128, 6.0], [9.716, 1.424, 9.608], [7.75, 9.737, 12.543], [10.45, 8.863, 9.04], [2.151, 9.497, 11.102], [2.529, 9.743, 5.804], [4.512, 4.989, 9.97], [0.84, 8.974, 7.607], [9.599, 7.448, 9.036], [9.82, 1.981, 8.135], [0.315, 0.647, 6.115], [0.912, 8.799, 10.335], [5.934, 2.507, 5.709], [5.158, 8.145, 8.474], [6.404, 10.453, 12.013], [9.344, 3.987, 12.07], [3.208, 1.025, 9.152], [5.237, 9.287, 12.335], [5.305, 6.587, 8.092], [10.396, 2.78, 15.296], [7.894, 6.068, 7.611], [5.371, 3.942, 10.936], [7.062, 10.428, 5.664], [5.898, 2.765, 9.991], [6.581, 5.103, 5.552], [7.075, 1.338, 7.862], [5.059, 8.904, 5.426], [7.426, 7.683, 5.591], [5.122, 8.17, 10.068], [2.903, 8.14, 11.683], [6.355, 0.276, 10.355], [8.323, 3.79, 10.854], [0.003, 4.905, 6.139], [1.467, 10.311, 6.888], [2.9, 5.617, 5.933], [6.392, 8.9, 7.731], [5.436, 4.038, 6.017], [7.239, 5.958, 15.093], [4.79, 6.6, 12.229], [8.452, 2.248, 10.316], [0.161, 3.307, 5.985], [8.515, 2.015, 5.813], [6.904, 4.404, 11.436], [1.883, 0.029, 12.277], [0.47, 2.037, 10.426], [2.961, 2.219, 10.228], [0.209, 4.352, 12.84], [6.079, 1.382, 9.181], [7.073, 1.446, 6.243], [10.377, 5.223, 7.738], [4.625, 1.343, 8.441], [3.629, 8.592, 6.097], [8.769, 4.934, 9.803], [6.535, 8.962, 6.092], [9.963, 1.967, 6.515], [4.356, 5.309, 8.356], [1.417, 3.252, 12.529], [9.2, 5.596, 5.418], [1.697, 3.032, 10.855], [3.166, 10.154, 10.015], [4.535, 8.044, 11.586], [9.63, 10.288, 9.4], [1.372, 5.433, 5.465], [4.016, 4.548, 5.346], [2.956, 5.472, 7.558], [5.168, 4.098, 7.632], [2.117, 0.875, 7.962], [10.213, 4.145, 14.386], [3.246, 7.139, 5.525], [9.157, 5.873, 8.59], [6.0, 1.258, 12.884], [4.332, 7.401, 23.654], [6.29, 6.531, 17.929], [0.834, 10.216, 23.61], [6.09, 10.427, 19.423], [4.426, 3.828, 20.066], [0.834, 3.596, 22.119], [4.334, 8.847, 22.132], [0.7, 5.87, 12.594], [6.086, 5.011, 21.638], [2.865, 4.997, 19.607], [7.712, 9.125, 19.977], [1.072, 8.873, 19.785], [4.333, 3.595, 22.122], [5.939, 3.906, 17.82], [4.387, 9.065, 19.959], [6.085, 10.26, 21.648], [0.833, 4.961, 23.594], [7.831, 10.215, 23.609], [7.836, 4.962, 23.594], [2.584, 5.009, 21.639], [7.659, 3.732, 19.946], [2.752, 8.822, 17.825], [4.506, 7.773, 18.162], [7.831, 2.157, 23.65], [0.778, 6.483, 16.086], [7.831, 7.402, 23.653], [1.022, 3.392, 16.328], [6.082, 6.257, 23.224], [7.888, 7.728, 18.623], [4.331, 2.155, 23.652], [0.834, 8.849, 22.135], [2.632, 5.201, 16.214], [7.752, 2.834, 17.496], [2.584, 2.481, 21.837], [9.584, 7.734, 21.843], [7.833, 8.848, 22.133], [9.582, 10.261, 21.653], [6.102, 5.074, 19.546], [6.082, 7.734, 21.842], [2.582, 10.262, 21.65], [9.582, 6.256, 23.225], [9.582, 1.014, 23.234], [2.583, 6.257, 23.224], [2.082, 6.194, 18.173], [9.335, 4.854, 19.475], [0.833, 2.157, 23.649], [1.035, 2.758, 18.257], [6.082, 1.01, 23.231], [2.581, 5.802, 14.256], [0.806, 7.767, 18.07], [4.353, 0.878, 18.652], [6.142, 8.998, 17.957], [0.941, 4.051, 19.889], [7.183, 1.251, 18.486], [8.991, 2.328, 15.941], [9.582, 2.482, 21.839], [4.337, 10.213, 23.606], [4.252, 4.049, 15.62], [4.334, 4.961, 23.595], [8.547, 4.979, 17.479], [4.372, 6.368, 19.603], [9.607, 2.935, 18.503], [0.996, 7.224, 14.229], [9.584, 5.009, 21.637], [6.081, 2.482, 21.838], [7.832, 3.596, 22.12], [2.584, 7.735, 21.842], [2.903, 3.731, 17.928], [2.661, 10.142, 19.404], [2.583, 1.012, 23.232], [9.25, 8.073, 17.109], [0.833, 7.402, 23.653], [1.487, 0.937, 18.485], [7.506, 6.914, 12.68], [5.799, 5.346, 16.263], [6.229, 2.274, 15.934], [4.47, 3.789, 12.285], [4.124, 6.539, 16.54], [5.086, 2.4, 14.212], [0.445, 1.437, 14.596], [4.547, 2.363, 17.118], [1.427, 9.079, 14.657], [3.667, 1.375, 15.111], [9.039, 6.266, 15.93], [10.051, 6.701, 19.106], [1.953, 4.582, 10.57], [2.11, 0.393, 14.202], [9.513, 7.407, 14.265], [7.756, 6.243, 19.946], [3.034, 5.358, 12.205], [8.938, 10.136, 14.769]]}, "structure_after_r2SCAN": {"cell_angstrom": [10.5, 10.5, 29.0], "elements": "O Si Si O Si Si O O O O O O O O Si Si O Si O O Si O Si O O O O O O O O O Si Si Si Si O Si O O O O O O O O O Si Si Si O O Si O Si Si Si O O Si O Si O O O O O O O O Si O O O O Hf O Hf Hf O O Hf O O Hf O O O O O O O O O Hf O O O O Hf Hf O Hf Hf Hf O O Hf O Hf O O Hf Hf Hf O Hf O Hf Hf O Hf O O O O O O O O O O O O Hf O O Hf O O Hf Hf O O O Ba Sc O O O Sc O Sc O O Sc O O Sc O O Sc Ba", "tags": "0011110101001001111010101000011110000011100111111000010001011110000010012121122121112112222211121212122112222122222112121111111221211112222112121111111111111111111", "positions_angstrom": [[3.792, 8.636, 7.733], [7.759, 6.128, 6.0], [9.734, 1.392, 9.599], [7.843, 9.698, 12.384], [10.472, 8.842, 9.043], [2.202, 9.465, 11.066], [2.529, 9.743, 5.804], [4.542, 4.98, 9.968], [0.84, 8.974, 7.607], [9.598, 7.437, 9.054], [9.82, 1.981, 8.135], [0.315, 0.647, 6.115], [0.951, 8.754, 10.326], [5.934, 2.507, 5.709], [5.158, 8.145, 8.474], [6.487, 10.428, 11.922], [9.438, 3.98, 11.968], [3.224, 0.982, 9.14], [5.304, 9.292, 12.316], [5.305, 6.587, 8.092], [10.532, 2.816, 15.045], [7.894, 6.068, 7.611], [5.434, 3.914, 10.903], [7.062, 10.428, 5.664], [5.958, 2.771, 9.928], [6.581, 5.103, 5.552], [7.075, 1.338, 7.862], [5.059, 8.904, 5.426], [7.426, 7.683, 5.591], [5.136, 8.176, 10.059], [2.959, 8.129, 11.708], [6.376, 0.223, 10.27], [8.35, 3.752, 10.826], [0.003, 4.905, 6.139], [1.467, 10.311, 6.888], [2.9, 5.617, 5.933], [6.392, 8.9, 7.731], [5.436, 4.038, 6.017], [7.476, 5.944, 14.755], [4.897, 6.577, 12.16], [8.479, 2.205, 10.318], [0.161, 3.307, 5.985], [8.515, 2.015, 5.813], [6.947, 4.349, 11.448], [1.948, 0.02, 12.211], [0.507, 1.975, 10.394], [3.002, 2.138, 10.246], [0.312, 4.425, 12.667], [6.084, 1.366, 9.158], [7.073, 1.446, 6.243], [10.377, 5.223, 7.738], [4.625, 1.343, 8.441], [3.629, 8.592, 6.097], [8.722, 4.924, 9.774], [6.535, 8.962, 6.092], [9.963, 1.967, 6.515], [4.356, 5.309, 8.356], [1.514, 3.316, 12.405], [9.2, 5.596, 5.418], [1.729, 2.998, 10.755], [3.2, 10.084, 9.951], [4.606, 8.033, 11.594], [9.654, 10.258, 9.393], [1.372, 5.433, 5.465], [4.016, 4.548, 5.346], [2.956, 5.472, 7.558], [5.168, 4.098, 7.632], [2.117, 0.875, 7.962], [10.326, 4.255, 14.227], [3.246, 7.139, 5.525], [9.157, 5.873, 8.59], [6.124, 1.273, 12.712], [4.581, 7.271, 23.286], [6.537, 6.458, 17.586], [1.083, 10.085, 23.242], [6.342, 10.295, 19.081], [4.671, 3.72, 19.7], [1.083, 3.465, 21.752], [4.583, 8.717, 21.764], [0.825, 5.905, 12.333], [6.335, 4.88, 21.27], [3.111, 4.89, 19.25], [7.953, 8.999, 19.614], [1.315, 8.759, 19.438], [4.582, 3.464, 21.754], [6.144, 3.862, 17.485], [4.633, 8.942, 19.594], [6.335, 10.13, 21.28], [1.082, 4.83, 23.226], [8.08, 10.084, 23.241], [8.085, 4.831, 23.227], [2.833, 4.879, 21.271], [7.894, 3.624, 19.538], [2.99, 8.719, 17.476], [4.763, 7.695, 17.807], [8.08, 2.027, 23.282], [1.01, 6.476, 15.767], [8.08, 7.271, 23.285], [1.199, 3.387, 16.042], [6.332, 6.126, 22.856], [8.161, 7.606, 18.268], [4.58, 2.025, 23.285], [1.083, 8.718, 21.767], [2.848, 5.151, 15.896], [7.929, 2.765, 17.232], [2.833, 2.35, 21.469], [9.833, 7.604, 21.475], [8.082, 8.718, 21.765], [9.831, 10.13, 21.285], [6.337, 5.006, 19.199], [6.332, 7.604, 21.474], [2.832, 10.131, 21.282], [9.832, 6.125, 22.857], [9.831, 0.883, 22.866], [2.832, 6.126, 22.856], [2.304, 6.084, 17.822], [9.588, 4.763, 19.12], [1.082, 2.027, 23.281], [1.27, 2.646, 17.93], [6.332, 0.879, 22.863], [2.723, 5.78, 13.96], [1.037, 7.685, 17.696], [4.586, 0.768, 18.362], [6.386, 8.92, 17.58], [1.192, 3.933, 19.542], [7.417, 1.131, 18.157], [9.122, 2.328, 15.627], [9.831, 2.352, 21.471], [4.586, 10.083, 23.238], [4.471, 4.033, 15.284], [4.583, 4.83, 23.227], [8.773, 4.929, 17.134], [4.608, 6.263, 19.23], [9.849, 2.852, 18.136], [1.209, 7.292, 13.961], [9.833, 4.879, 21.269], [6.33, 2.351, 21.47], [8.081, 3.466, 21.752], [2.833, 7.605, 21.474], [3.136, 3.617, 17.585], [2.897, 10.025, 19.055], [2.832, 0.881, 22.864], [9.501, 8.022, 16.758], [1.082, 7.271, 23.286], [1.724, 0.819, 18.118], [7.704, 6.984, 12.394], [6.027, 5.3, 15.918], [6.403, 2.206, 15.681], [4.498, 3.734, 12.205], [4.352, 6.485, 16.188], [5.204, 2.408, 14.051], [0.593, 1.486, 14.333], [4.732, 2.258, 16.897], [1.516, 9.128, 14.602], [3.806, 1.373, 15.028], [9.283, 6.148, 15.567], [10.278, 6.608, 18.725], [1.969, 4.511, 10.334], [2.251, 0.402, 14.132], [9.743, 7.42, 13.949], [8.014, 6.136, 19.61], [3.113, 5.317, 11.993], [9.138, 10.085, 14.628]]}, "run_times": ["melt and quench of 2 cells with the learned potential PET-MAD, 64 runs (163 atoms): 2,089 to 5,390 s each on 4 vCPUs (AMD EPYC, Intel Xeon).", "r²SCAN relaxation, 128 runs (163 atoms): 116 to 1,160 s each on 16 vCPUs (AMD EPYC, Intel Xeon).", "HSE06 single point, 4 runs (163 atoms): 442 to 1,558 s each on 16 vCPUs (AMD EPYC, Intel Xeon)."]}